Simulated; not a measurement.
{"formula": "Hf2GaSb3", "space_group": "P-4m2", "property": "Bader charges", "method": {"name": "r²SCAN, with Bader's analysis of the density", "program": "our DFT code", "known_error": "In our tests on over 100 crystals, our DFT code's and VASP's mean charges of an element differed by 0.01 e in the median, and by about 0.3 e at most, in perchlorates, where our DFT code's match a calculation with all the electrons."}, "notes": ["Sites are numbered by element in the order of the structure's list, and are given only where an element's atoms differ by 0.05 e or more.", "A Bader charge is not an oxidation state: in a salt it's usually smaller, and in an alloy it also counts how the atoms share the space.", "Our own script averages the atoms' charges, and gives any maximum of the density on a bond between two like atoms of a non-metal or metalloid to those atoms.", "Electrons between the atoms, as in an electride, count as an atom's unless the density has a maximum there.", "The values leave out spin–orbit coupling."], "values": {"mean_charges_e": {"Hf": 1.47, "Ga": -0.34, "Sb": -0.87}, "charges_of_unlike_sites_e": {"Sb1": -0.76, "Sb2": -0.92}, "mean_basin_volumes_Å3": {"Hf": 15.4, "Ga": 18.6, "Sb": 27.8}}, "structure": {"cell": {"a": 3.908, "c": 8.685}, "sites": [["Hf", "2g", 0, 0.5, 0.2605], ["Ga", "1a", 0, 0, 0], ["Sb", "1b", 0.5, 0.5, 0], ["Sb", "2g", 0, 0.5, 0.6151]], "relaxed_in": "r²SCAN", "starting_structure": "a calculated one from the Materials Project"}, "ground_state": {"method": "r²SCAN", "program": "our DFT code", "energy_above_hull_meV_per_atom": 0, "magnetic_order": "none"}, "run_times": {"this_property": ["Our DFT code, r²SCAN single point with Bader charges (6 atoms, 648 k-points): 14 s on 4 vCPUs (AMD EPYC)."]}}